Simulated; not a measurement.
{"formula": "Rh2Ir7Pt", "space_group": "P-1", "property": "orbital make-up of the electronic states", "method": {"name": "r²SCAN, with Löwdin's projections of the states", "program": "our DFT code", "known_error": "In our tests on 61 crystals, our DFT code and VASP agreed within 0.05 eV on a centre and 1 point on a share nine times in ten, but another choice of orbitals often changes a share by 10 to 60% of itself, and typically moves a centre by 0.1 eV, or by 0.3 for an early metal's d and 0.7 for a metal's p."}, "notes": ["Our DFT code projects the states on free atoms' orbitals, made orthogonal by Löwdin's method, and our own script averages over energy, so counts and shares are approximate.", "A shell's centre is the mean energy of the middle 80% of its filled states, over all its element's atoms, and its marks are the means around their 10% and 90% points. Its count includes its share of the bonds, so a formally empty shell has one too.", "Energies are from the Fermi level, and states are counted down to −12 eV. A shell may have gaps between its marks, so its centre is a mean and needn't be a level. Weight in a distant band can pull a mark far out, and the centre too.", "Densities of states are of both spins, and are converged to about 5%, except beside narrow peaks and in dips. Those at the Fermi level are averaged over about 0.1 eV, so beside a steep edge they take in its tail.", "The rest of the states lies in shells that aren't named, such as most elements' outer s, or in no orbital, as between the atoms. Most metals' empty p shells aren't projected on, so their neighbours' counts and shares take in part of that weight.", "These states are calculated without spin–orbit coupling, which would split Ir 5d and Pt 5d."], "structure": {"cell": {"a": 4.706, "b": 4.705, "c": 7.195, "alpha": 102.58, "beta": 109.07, "gamma": 99.58}, "sites": [["Rh", "2i", 0.4024, 0.7022, 0.9034], ["Ir", "1a", 0, 0, 0], ["Ir", "2i", 0.2015, 0.1003, 0.7015], ["Ir", "2i", 0.2021, 0.6012, 0.1985], ["Ir", "2i", 0.3969, 0.1951, 0.3978], ["Pt", "1g", 0, 0.5, 0.5]], "relaxed_in": "r²SCAN", "starting_structure": "a calculated one from the Alexandria database"}, "values": {"filled_shells": {"Rh 4d": {"electrons_per_atom": 8.2, "centre_eV": -3.37, "lower_mark_eV": -6.3, "upper_mark_eV": -0.8}, "Ir 5d": {"electrons_per_atom": 7.8, "centre_eV": -3.84, "lower_mark_eV": -6.8, "upper_mark_eV": -0.9}, "Pt 5d": {"electrons_per_atom": 8.8, "centre_eV": -4.41, "lower_mark_eV": -7.0, "upper_mark_eV": -1.3}}, "states_at_the_fermi_level_per_eV_per_atom": 1.03, "mean_states_per_eV_per_atom_in_ranges_from_the_fermi_level": {"−1.5 to 0 eV": 0.95, "−0.3 to 0 eV": 0.97, "0 to 0.3 eV": 1.08, "0 to 1.5 eV": 1.03}, "shares_at_the_fermi_level_percent": {"Ir 5d": 66, "Rh 4d": 22, "Pt 5d": 7, "the rest": 5}, "states_at_the_fermi_level_per_eV_per_atom_of_its_element": {"Rh 4d": 1.15, "Ir 5d": 0.96, "Pt 5d": 0.77}}, "ground_state": {"method": "r²SCAN", "program": "our DFT code", "energy_above_hull_meV_per_atom": 29, "magnetic_order": "none"}, "notes_on_the_results": {"notes": ["Within 1.5 eV of the Fermi level the density of states, per eV and atom and averaged over about 0.1 eV, is highest (1.46) at +0.55 eV. Within 1.5 eV of the Fermi level it is lowest (0.32) at the upper end of that range."]}, "run_times": {"this_property": ["Our DFT code, r²SCAN single point with density of states (10 atoms, 384 k-points, 2,250-point k-mesh for the density of states): 73 s on 16 vCPUs (AMD EPYC)."]}}